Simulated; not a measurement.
{"formula": "H2SO4", "space_group": "C2/c", "property": "spin–orbit splittings at the band edges", "method": {"name": "r²SCAN with spin–orbit coupling", "program": "dft", "known_error": "In our tests on 11 semiconductors with no atom heavier than tellurium, r²SCAN's split-off energies were typically 5% under the measured ones (in Carrier and Wei, arXiv:cond-mat/0403409), while its gaps are usually too narrow, and its spin splittings have had only one test against measurement (Sakano et al., arXiv:1205.3005)."}, "notes": ["The bands, and so the gap, were made self-consistent with spin–orbit coupling, with no atom moved.", "The crystal has an inversion, which with time reversal keeps every level twofold, so no band's spins are split.", "Coordinates of k are in the reciprocal axes of the conventional cell.", "The remaining notes are on the crystal's structure and ground state.", "In a crystal of molecules, the gap in r²SCAN+rVV10 was typically 35 to 45% narrower than by G₀W₀ in our tests."], "structure": {"cell": {"a": 8.151, "b": 4.539, "c": 8.456, "beta": 111.91}, "sites": [["H", "8f", 0.1262, 0.1499, 0.132], ["S", "4e", 0, 0.4355, 0.25], ["O", "8f", 0.0049, 0.2284, 0.1066], ["O", "8f", 0.1611, 0.401, 0.8209]], "relaxed_in": "r²SCAN+rVV10", "starting_structure": "a measured one from the Crystallography Open Database"}, "values": {"r²SCAN_gap_without_the_coupling_eV": 7.11, "r²SCAN_gap_with_the_coupling_eV": 7.11, "valence_top_at": "zone-boundary point k = (1, 0, 0)", "conduction_bottom_at": "Γ", "valence_spin_splitting_meV": 0, "valence_spin_splitting_coefficient_α_eV_Å": 0, "conduction_spin_splitting_meV": 0, "conduction_spin_splitting_coefficient_α_eV_Å": 0}, "ground_state": {"method": "r²SCAN+rVV10", "program": "dft", "energy_above_hull_meV_per_atom": 0, "magnetic_order": "none"}, "notes_on_the_results": {"notes": ["Without the coupling, neither edge is a threefold level that lies clear of the other bands, so no split-off energy is given.", "The remaining notes are on the crystal's structure and ground state.", "Its volume ends 5% smaller than in the measured structure from which it began. The calculation leaves out thermal and zero-point expansion."]}, "run_times": {"this_property": ["r²SCAN single point, 2 runs (14 atoms): 7 s (64 k-points) and 12 s (256 k-points) on 4 vCPUs (AMD EPYC).", "r²SCAN single point with band energies (14 atoms, 64 k-points, bands at 149 k-points): 6 s on 16 vCPUs (AMD EPYC).", "r²SCAN single point with band energies, 2 runs (14 atoms, 64 k-points): 9 s (bands at 18 k-points) and 9 s (bands at 15 k-points) on 4 vCPUs (AMD EPYC).", "r²SCAN+SOC single point with band energies (14 atoms, 64 k-points, with a search for the band edges over many further k-points): 8 s on 16 vCPUs (AMD EPYC).", "Together these used 6.2 vCPU-minutes."]}}